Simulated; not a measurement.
{"formula": "CuSe", "space_group": "P6_3mc", "property": "optical response and colour of a metal", "method": {"name": "r²SCAN", "program": "dft", "known_error": "In our tests on 21 metals, its reflectance near 633 nm missed the measured one by 4 percentage points in the median, but by 19 to 28 in copper, TiN and AuAl₂, and in an earlier test by 38 in VN."}, "notes": ["The spectrum is that of independent particles, without local fields or spin–orbit coupling. The free electrons' damping isn't calculated, but taken as 0.1 eV. The transitions between bands are smeared by 0.1 eV, and their lifetimes, which would smooth peaks and dips, are left out.", "A reflectance is a flat surface's at normal incidence, and the colour is that of its mirror reflection in daylight. They and ε are means over polarisations. The film is free-standing and has that mean ε, and the sunlight is AM1.5G. The sphere is far smaller than the wavelength, and a value for a range is a mean over photon energy. The dip is the lowest clear local minimum from 390 to 750 nm, and its place is only rough.", "r²SCAN puts the filled d bands of Cu too high, so any transitions from them begin too low, in a true metal by some tenths of an eV.", "The lowest plasmon is taken as the first energy at which ε₁ rises through zero with an ε₂ under 2, or under 5 if that zero is sharp. The strongest peak of energy loss can lie far higher."], "structure": {"cell": {"a": 3.764, "c": 6.554}, "sites": [["Cu", "2b", "1/3", "2/3", 0], ["Se", "2b", "1/3", "2/3", 0.3589]], "relaxed_in": "r²SCAN", "starting_structure": "a calculated one from the Open Quantum Materials Database"}, "values": {"unscreened_plasma_energy_of_free_electrons_eV": 4.95, "least_unscreened_plasma_energy_over_polarisations_eV": 4.76, "polarisation_of_plasmon_and_onset": "none, as they are those of the mean ε", "lowest_plasmon_eV": 2.43, "interband_onset_eV": null, "width_of_clear_window_above_plasmon_eV": 0.01, "reflectance_percent": {"450 nm": 20, "550 nm": 71, "633 nm": 84, "650 nm": 85}, "permittivity_at_633_nm": {"ε1": -6.0, "ε2": 1.5}, "dip_in_reflectance": {"wavelength_nm": 490, "reflectance_percent": 15}, "interband_ε2": {"0.5 eV": 20, "0.75 eV": 21, "1 eV": 15, "1.25 eV": 13, "1.5 eV": 7.3, "2 eV": 0.99, "3 eV": 1.5, "5 eV": 5.0}, "plasmonic_quality_−ε1/ε2_at_633_nm": 4.1, "colour_CIELAB": {"L*": 83, "a*": 13, "b*": 57, "C*": 58}, "sunlight_absorbed_by_an_opaque_piece_percent": 34, "daylight_through_a_10_nm_film_percent": 86, "width_of_hyperbolic_range_eV": 0.01, "absorption_of_a_small_sphere_in_water_um2_per_um3": {"400 to 700 nm": 52, "700 to 1350 nm": 5.4}, "mean_interband_ε2_from_800_to_2500_nm": 15}, "ground_state": {"method": "r²SCAN", "program": "dft", "energy_above_hull_meV_per_atom": 30, "magnetic_order": "none"}, "notes_on_the_results": {"notes": ["The free electrons' plasma energy is 4.95 eV (5.0 across c and 4.8 along c). With the transitions between bands, the lowest plasmon lies at 2.43 eV, where the mean ε₁ rises through zero and ε₂, with the free electrons' part, is 1.1. By axis, the lowest plasmons are: 2.51 eV across c and 2.32 eV along c.", "Up to 8 eV, the mean ε₂ of the transitions between bands has local peaks of 2.4 at 2.7 eV, 7.4 at 6.2 eV and 6.0 at 7.0 eV. It is already over 1 at 0.3 eV, the lowest energy that is looked at, so no onset is given. But it falls under 1 higher up. Counting only energies below 5 eV, it stays there longest from 2.00 eV, and that stretch ends at 2.44 eV. It stays under 1 from the plasmon up to 2.44 eV, which is a clear window of 0.01 eV, less than the transitions are smeared by.", "At 633 nm, depending on the polarisation, it reflects 85% across c and 83% along c, a contrast of 3 points by the unrounded values.", "Between 0.5 and 5 eV, a small sphere of it in water absorbs with its most prominent peak at 2.20 eV, where its cross-section for each volume is 179 μm² per μm³ and ε is −3.5 + 0.91i for the polarisation that absorbs most. The sphere's plasmon needs ε₁ near −3.5 and a small ε₂.", "From 2.66 eV to 2.92 eV, ε₁ is negative for one polarisation and positive for another, and that is the widest of several such stretches. But to count as hyperbolic it has to be larger in size than ε₂ in both, and no such range is 0.05 eV wide. Within that stretch it comes nearest at 2.80 eV, where ε is −0.24 + 2.5i across c and 1.4 + 2.1i along c.", "The remaining notes are on the crystal's structure and ground state.", "The crystal lies 30 meV per atom above another structure of this formula, one from our own calculations in space group P-3m1.", "Another structure of this formula, one from the Materials Project in space group Cmcm, lies 11 meV per atom below the crystal."]}, "run_times": {"this_property": ["r²SCAN single point with independent-particle optics (4 atoms, 1,008 k-points, 60 bands, k·p interpolation between the k-points): 64 s on 4 vCPUs (Intel Xeon)."]}}